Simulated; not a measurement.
{"formula": "Cu2HgGeTe2Se2", "space_group": "C2", "property": "point defect", "of": {"defect": "Te vacancy"}, "method": {"name": "r²SCAN+rVV10 supercell at one k-point, searched from several starting structures in PBEsol, corrected for its size, and set against HSE06's band edges", "program": "VASP 6.6.1, with our DFT code for the band edges and the permittivity, and pydefect 0.10.1 for the correction", "known_error": "Seven anion vacancies' levels were 0.6 eV from measured ones on average; formation energies were 0.5 eV off for Schottky and Frenkel pairs, nearly all in halides, and a like calculation of neutral oxygen vacancies was 0.8 eV off; those tests had no host whose gap r²SCAN closes."}, "notes": ["Charges from +2 to 0 were calculated, in a supercell of 48 atoms whose images lie 11.1 Å apart. There, at one mean-value k-point, away from Γ, VASP relaxed six defect structures with PBEsol, and then, with r²SCAN+rVV10, the best at each charge that the defect held. A relaxation stops, often at its first step in the second functional, once it is predicted to gain under 4 meV more in the first or 8 meV in the second, and that gain is counted. One that runs out of steps may have up to 50 meV left. The size correction (after Kumagai and Oba) uses a static permittivity of 16.2 to 19.0 by axis, from our DFT code's perturbation theory with r²SCAN. That functional gives this crystal next to no gap, so the permittivity is a rough one, from a coarse k-mesh that avoids the points of high symmetry.", "The remaining notes are on the crystal's structure and ground state.", "r²SCAN+rVV10 puts Cu's and Ag's filled d levels too high, so such a compound's gap is typically 0.6 to 1.1 eV too narrow, and can close."], "caution": "Some of these results are doubtful; see the notes after them.", "values": {"host_band_gap_eV": 0.42, "stable_charges": null, "transition_levels": null, "formation_energy_with_fermi_level_at_valence_band_top_eV": {"0": 1.55}, "formation_energy_with_fermi_level_in_mid_gap_eV": 1.55, "growth_for_these_energies": {"favours_the_defect": "most", "chemical_potentials_from_elements_at_0_K_eV": {"Te": -0.14}, "in_equilibrium_with": ["the phases into which the crystal would decompose, in its place", "elemental Ge", "solid GeTe from Alexandria"]}, "opposite_growth": {"chemical_potentials_from_elements_at_0_K_eV": {"Te": -0.12}, "in_equilibrium_with": ["the phases into which the crystal would decompose, in its place", "solid GeTe from Alexandria", "solid HgTe from the Materials Project", "solid Hg₂GeTe₄ (structure by analogy)"], "adds_to_formation_energy_eV": 0.02}}, "structure": {"cell": {"a": 12.838, "b": 5.965, "c": 5.95, "beta": 116.75}, "sites": [["Cu", "4c", 0.2498, 0, 0.2773], ["Hg", "2a", 0, 0.5035, 0], ["Ge", "2b", 0, 0.0315, 0.5], ["Te", "4c", 0.1416, 0.7773, 0.8699], ["Se", "4c", 0.134, 0.2424, 0.3976]], "relaxed_in": "r²SCAN+rVV10", "starting_structure": "a calculated one from the Open Quantum Materials Database"}, "ground_state": {"method": "r²SCAN+rVV10", "program": "our DFT code", "energy_above_hull_meV_per_atom": 20, "magnetic_order": "none"}, "notes_on_the_results": {"notes": ["Aligned by the mean electrostatic potential, HSE06's valence-band top lies 0.41 eV below r²SCAN+rVV10's, and its conduction-band bottom 0.01 eV above r²SCAN+rVV10's, whose gap is 0.01 eV with the supercell's settings. Since its bands meet or nearly do, r²SCAN+rVV10's edges needn't be the same states as HSE06's, so whatever rests on them is rough. Spin–orbit coupling is left out, and may narrow that gap by up to a few tenths of an eV. Unless it is said below, a deep level stays put while those edges move, so its depth changes by that edge's shift.", "The defect is neutral at every Fermi level, with no level in the gap.", "At a charge of 0, its 2 nearest Cu (at first 2.56 Å away) move about 0.5 Å outwards, its nearest Ge (at first 2.62 Å away) moves about 0.6 Å inwards, and its nearest Hg (at first 2.80 Å away) moves about 0.4 Å outwards.", "These energies put the crystal 20 meV per atom above its competing phases of other formulas, which is within the functional's error, so it is taken as level with them, which narrows the chemical potentials' range or fixes them.", "No run was made at a negative charge, since the search stops where PBEsol shows no level of the defect's own for more electrons, so such a state isn't ruled out.", "A separate search, for the crystal's doping limits, found this defect lower, with a formation energy at the valence-band top of 2.20 eV at a charge of −2. So which charges are stable isn't settled, nor is any level or energy that this undercuts.", "These numbers aren't settled, and are only for information. The charges that came out stable are 0."]}, "run_times": {"this_property": ["Our DFT code, r²SCAN single point (8 atoms, 48 k-points): 11 s on 4 vCPUs (AMD EPYC).", "Our DFT code, r²SCAN single point (8 atoms, 432 k-points): 17 s on 16 vCPUs (AMD EPYC).", "Our DFT code, r²SCAN single point with band energies (8 atoms, 216 k-points, bands at 282 k-points): 35 s on 16 vCPUs (AMD EPYC).", "Our DFT code, r²SCAN single point with band energies, 3 runs (8 atoms): from 13 s (5×5×5 k-mesh, bands at 4 k-points) to 29 s (216 k-points, bands at 15 k-points) on 4 vCPUs (AMD EPYC), summing to 69 s.", "Our DFT code, HSE06 single point with band energies, 2 runs (8 atoms, 75 k-points): 2.3 min (bands at 2 k-points) and 2.4 min (bands at 5 k-points) on 16 vCPUs (AMD EPYC).", "Our DFT code, HSE06 single point (8 atoms, 75 k-points): 1.8 min on 16 vCPUs (AMD EPYC).", "Our DFT code, r²SCAN DFPT permittivity and Born charges with their ground state (8 atoms, 42 k-points): 3.1 min on 16 vCPUs (AMD EPYC).", "Our DFT code, r²SCAN DFPT Γ-point phonons with their ground state (8 atoms, 42 k-points): 14 min on 16 vCPUs (AMD EPYC).", "pydefect, finite-size charge corrections, 3 runs: 2 to 3 s each on 4 vCPUs (AMD EPYC), summing to 7 s.", "Its runs, timed or not, include those on the perfect crystal, and any on an element, but not those behind its hull of competing phases."]}}